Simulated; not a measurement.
{"formula": "GeNb(PO4)3", "space_group": "R3c", "property": "large polarons", "method": {"name": "r²SCAN, by Fröhlich's model and Feynman's solution of it, from the band masses, the Born charges and the vibrations at Γ", "program": "dft", "known_error": "In our tests on six simple semiconductors and halides, the electrons' coupling lay within 20% of the value that follows from measurements in five (listed by Devreese, arXiv:cond-mat/0004497) and was half of it in CuCl (whose measured phonon we took from memory), and holes, edges of d or f bands and compounds of Pb, Bi or Po weren't tested."}, "notes": ["The remaining notes are on the crystal's structure and ground state.", "In a wide-gap oxide of Ti, V, Nb, Ta, Mo or W, the gap in r²SCAN is typically 0 to 15% below the measured edge of absorption, by our tests."], "values": {"electron_frohlich_coupling": null, "electron_polaron_binding_meV": null, "electron_polaron_mass_m_e": null, "hole_frohlich_coupling": null, "hole_polaron_binding_meV": null, "hole_polaron_mass_m_e": null, "mean_longitudinal_polar_phonon_meV": null}, "structure": {"cell": {"a": 8.474, "c": 21.699}, "sites": [["Ge", "6a", 0, 0, -0.0007], ["Nb", "6a", 0, 0, 0.2169], ["P", "18b", 0.0231, 0.2924, 0.104], ["O", "18b", 0.0166, 0.2045, 0.7625], ["O", "18b", 0.0523, 0.2049, 0.0472], ["O", "18b", 0.1606, 0.4732, 0.828], ["O", "18b", 0.193, 0.4747, 0.1131]], "relaxed_in": "r²SCAN", "starting_structure": "a calculated one from the Materials Project"}, "ground_state": {"method": "r²SCAN", "program": "dft", "energy_above_hull_meV_per_atom": 1, "magnetic_order": "none"}, "notes_on_the_results": {"notes": ["A vibration at Γ is imaginary, at 41i cm⁻¹, so the crystal would distort. That vibration's kinetic energy is 97% O. The model can't be solved with that vibration. ε∞, which doesn't depend on the vibrations, is 3.11."]}, "run_times": {"this_property": ["r²SCAN DFPT Γ-point phonons, permittivity and Born charges with their ground state (34 atoms, 3×3×3 k-mesh, further k-points of its own for the field's response): 66 s on 16 vCPUs (AMD EPYC).", "r²SCAN single point with band energies, 2 runs (34 atoms, 3×3×3 k-mesh): 28 s (bands at 56 k-points) and 29 s (bands at 98 k-points) on 16 vCPUs (AMD EPYC).", "r²SCAN single point with band energies, 2 runs (34 atoms, 3×3×3 k-mesh, bands at 3 k-points): 14 to 27 s each on 4 vCPUs.", "Together these used 36 vCPU-minutes."]}}